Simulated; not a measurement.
{"formula": "IrF3", "space_group": "R-3c", "property": "point defect", "of": {"defect": "O on F's site"}, "method": {"name": "HSE06 supercell at one k-point, with the atoms held where r²SCAN left them after a search in PBEsol, and corrected for its size", "program": "VASP 6.6.1, with our DFT code for the band gap and the permittivities, and pydefect 0.10.1 for the correction"}, "notes": ["Charges from +1 to −1 were calculated, in a supercell of 64 atoms whose images lie 9.9 Å apart. There, at one mean-value k-point, away from Γ, VASP relaxed eight defect structures with PBEsol, and then, with r²SCAN, the best at each charge that the defect held. A relaxation stops, often at its first step in the second functional, once it is predicted to gain under 4 meV more in the first or 8 meV in the second, and that gain is counted. One that runs out of steps may have up to 50 meV left. The size correction (after Kumagai and Oba) uses a static permittivity of 5.6 to 6.2 by axis.", "Only the nearest neighbours are listed, so longer bonds may be left out.", "In such a compound of Ir, HSE06's gap may be too wide as well as too narrow, and the levels' depths err with it.", "The remaining notes are on the crystal's structure and ground state.", "In our tests on compounds of Rh, Ir, Pd, Pt or Au with oxygen or a halogen, the gap in r²SCAN was typically 30 to 50% narrower than HSE06's, which may itself be too wide."], "caution": "Some of these results are doubtful; see the notes after them.", "values": {"host_band_gap_eV": 3.23, "stable_charges": [0, -1], "transition_levels": [{"charges": "0/-1", "above_valence_band_eV": 2.42, "below_conduction_band_eV": 0.81}]}, "structure": {"cell": {"a": 4.94, "c": 13.723}, "sites": [["Ir", "6b", 0, 0, 0], ["F", "18e", 0.3301, 0, 0.25]], "relaxed_in": "r²SCAN", "starting_structure": "a measured one from the Crystallography Open Database"}, "ground_state": {"method": "r²SCAN", "program": "our DFT code", "energy_above_hull_meV_per_atom": 0, "magnetic_order": "none"}, "notes_on_the_results": {"notes": ["VASP then ran HSE06 on four of the defect's structures and on the perfect cell, with the atoms held. Those are the states that were stable in r²SCAN or might become so, and the hybrid hasn't tested any other charge. The valence-band top is the perfect cell's highest level, moved by r²SCAN's step from its k-point to the true top, and the gap of 3.2 eV is HSE06's by our DFT code. These values leave out spin–orbit coupling, which narrows the ground state's gap by 0.08 eV.", "As the Fermi level rises through the gap, the defect's charge goes from 0 to −1. (0/−1) lies 2.42 eV above the valence-band top and 0.81 eV below the conduction-band bottom. No positive state was found to be stable in the gap (though the crossing (+1/0) lies only 0.30 eV inside the valence band).", "Counting from the valence-band top, the study from r²SCAN's energies, in the same gap, has (+1/0) at 0.54 eV; (0/−1) at 2.37 eV.", "At a charge of −1, it has 2 Ir at 1.93 Å, where F had 2 Ir at 2.01 Å. At a charge of 0, with one unpaired electron and 97% of the atoms' spin on one O and two Ir, it has 2 Ir at 1.90 Å, where F had 2 Ir at 2.01 Å.", "At a charge of +1, HSE06 leaves a force of 1.2 eV/Å, net of any in the perfect cell, on an atom of a localised state that misses being stable by 0.30 eV, so that state might gain up to some tenths of an eV by relaxing."], "on_the_method": {"known_error": "Only two deep acceptors' levels were checked, which were 0.06 and 0.13 eV deeper than measured."}}, "run_times": {"this_property": ["Our DFT code, r²SCAN single point (8 atoms, 100 k-points): 5 s on 4 vCPUs (AMD EPYC).", "Our DFT code, HSE06 single point with band energies (8 atoms, 100 k-points, bands at 1 k-point): 19 s on 16 vCPUs (AMD EPYC).", "Our DFT code, r²SCAN single point with band energies (8 atoms, 6×6×6 k-mesh, bands at 4 k-points): 7 s on 4 vCPUs (AMD EPYC).", "Our DFT code, r²SCAN DFPT Γ-point phonons, permittivity and Born charges with their ground state (8 atoms, 196 k-points, further k-points of its own for the field's response): 24 s on 16 vCPUs (Intel Xeon).", "pydefect, finite-size charge corrections, 17 runs: 2 to 4 s each on 4 vCPUs, summing to 48 s.", "Its runs, timed or not, include those on the perfect crystal, and the semilocal search for the defect's structures."]}}